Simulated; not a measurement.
{"formula": "Nb3TeBr4Cl3", "space_group": "P3m1", "property": "band gap under pressure", "method": {"name": "r²SCAN+rVV10, from cells of slightly less and more volume with the shape and atoms relaxed, at 0 K", "program": "dft", "known_error": "In our tests of r²SCAN on nine mostly stiff crystals without moments, the gap's dE/d ln V was on average 1.0 eV from the measured one and its dE/dP 7 meV per GPa, though a soft crystal's error per GPa can be many times that."}, "notes": ["Its molecules, chains or layers are only weakly bound to one another, so the modulus, and any slope per GPa, is rough.", "The slopes leave out spin–orbit coupling, which can change them."], "caution": "Some of these results are doubtful; see the notes after them.", "values": {"gap_slope_with_pressure_meV_per_GPa": 10.9, "gap_slope_with_log_volume_eV": -0.21, "least_direct_gap_slope_with_log_volume_eV": -0.21, "hydrostatic_bulk_modulus_GPa": 19.4}, "structure": {"cell": {"a": 7.103, "c": 6.597}, "sites": [["Nb", "3d", 0.1362, 0.8638, 0], ["Te", "1a", 0, 0, 0.3199], ["Br", "1b", "1/3", "2/3", 0.7745], ["Br", "3d", 0.5013, 0.4987, 0.2148], ["Cl", "3d", 0.8358, 0.1642, 0.7657]], "relaxed_in": "r²SCAN+rVV10", "starting_structure": "a calculated one, made by putting other elements into a structure from the Materials Project or the Crystallography Open Database and relaxing it with the learned potential PET-OMat"}, "ground_state": {"method": "r²SCAN+rVV10", "program": "dft", "energy_above_hull_meV_per_atom": 2, "band_gap_eV": 0.92, "band_gap_with_spin_orbit_eV": 0.92, "magnetic_order": "none"}, "notes_on_the_results": {"notes": ["With 2% less and more volume (steps of 0.02 in ln V), and the shape and atoms relaxed, the pressure changes by +0.43 and −0.35 GPa, which is a bulk modulus of 19.4 GPa. Each 1% of volume changes a by 0.14% and c by 0.72%.", "The r²SCAN+rVV10 gap changes by +5 meV when squeezed and by −3 meV when stretched, so dE/d ln V is −0.21 eV and dE/dP is 10.9 meV per GPa.", "The gap stays direct, so the least direct gap has nearly the same slope.", "A slope of under 1 eV in the volume is within the method's error, so even its sign is unsure.", "The remaining notes are on the crystal's structure and ground state.", "At its size, the gap in r²SCAN+rVV10 is typically 20 to 40% too narrow, by our tests, and can be under half the real one."]}, "run_times": {"this_property": ["r²SCAN+rVV10 relaxation in a fixed cell, 5 runs (11 atoms, 144 k-points): from 6 s (3 steps) to 30 s (5 steps) on 16 vCPUs, summing to 78 s.", "r²SCAN+rVV10 single point with band energies, 3 runs (11 atoms, 5×5×5 k-mesh, bands at 33 k-points): 6 to 14 s each on 16 vCPUs, summing to 27 s.", "Together these used 28 vCPU-minutes."]}}